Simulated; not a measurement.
{"formula": "TbTc2", "space_group": "P6_3/mmc", "property": "surface energy and work function", "of": {"face": "(0 0 0 1)", "termination": "half a plane of Tc, with Tb at 0.55 Å beneath it as cut"}, "method": {"name": "r²SCAN on a slab", "program": "our DFT code", "known_error": "In our r²SCAN tests, work functions were 0.2 eV too low on average and up to 0.7 (37 faces of 16 crystals), and five elements' mean surface energies within 21% of measurement; compounds' are untested."}, "notes": ["The surface stress is rough: in our test on one face of a metal, it went from 0.8 to 1.9 N/m with the mesh and the thickness.", "The cut leaves half of one plane on each side, and a face that ends in a whole plane can have very different values.", "The cut breaks 36.1 Tb–Tc (3.14 Å), 12.0 Tb–Tb (3.29 Å) and 12.0 Tc–Tc (2.72 Å) bonds per nm², for the two new faces together.", "The slab is bare and stoichiometric. A learned potential (PET-OMat) chose its cut and starting positions, from which r²SCAN relaxed it. A reconstruction may have been missed, and no other thickness was tried.", "The remaining notes are on the crystal's structure and ground state.", "Tb is calculated as trivalent, with its 4f electrons held in the core, so their moment and levels are left out. Its PAW file is pslibrary's, regenerated with an added f projector that was set by agreement with VASP."], "structure": {"cell": {"a": 5.362, "c": 8.831}, "sites": [["Tb", "4f", "1/3", "2/3", 0.0625], ["Tc", "2a", 0, 0, 0], ["Tc", "6h", 0.829, 0.658, 0.25]], "relaxed_in": "r²SCAN", "starting_structure": "a calculated one from the Materials Project", "slab": {"atoms": 48, "thickness_A": 17.7, "surface_cell": {"a": 5.36, "b": 9.29, "gamma": 90.0}}}, "values": {"surface_energy_J_per_m2": 1.81, "work_function_eV": 2.7, "tensile_surface_stress_averaged_over_directions_N_per_m": 2.9, "outer_atoms_move_out_from_slab_middle_A": {"Tc": -0.45}}, "ground_state": {"method": "r²SCAN", "program": "our DFT code", "energy_above_hull_meV_per_atom": 0, "magnetic_order_without_4f_moments": "none"}, "notes_on_the_results": {"notes": ["Another cut of this face gives 1.95 J/m², as the mean of its two sides."]}, "run_times": {"this_property": ["The learned potential PET-OMat, first guess at the structure, which DFT may not use (12 atoms): 9 s on 4 vCPUs (AMD EPYC).", "The learned potential PET-OMat, screening and relaxations of candidate slabs, 3 runs (at most 112 atoms): from 80 s (1 face) to 3.8 min (12 faces) on 16 vCPUs (AMD EPYC), summing to 7.8 min.", "Our DFT code, r²SCAN relaxation in a fixed cell, 5 runs (cell with vacuum): from 55 s (24 atoms, 49 k-points, 5 steps) to 6.5 min (36 atoms, 28 k-points, 11 steps) on 16 vCPUs, summing to 12 min.", "Our DFT code, r²SCAN single point, 10 runs: from 10 s (12 atoms, 968 k-points) to 6.8 min (72 atoms, 36 k-points, cell with vacuum) on 16 vCPUs, summing to 21 min.", "Together these used 11 vCPU-hours.", "These runs were for 5 cuts of its faces together."]}}